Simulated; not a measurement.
{"material": "amorphous SiO₂/largely crystalline HfO₂ with an oxide layer of 50% Bi and 50% Sc, at 3.6×10¹⁴ cations/cm²", "family": "thinner and thicker dipole layers between amorphous silica and largely crystalline hafnia", "design": {"dopant": "Sc", "codopant": "Bi", "share": 50, "cations": 4}, "added_cations_1e14_per_cm2": {"Bi": 1.81, "Sc": 1.81}, "method": "Learned potentials made this structure. NEP89 quenched the two films, and PET-MAD relaxed them, and then, with every mass set to 25 u, melted the middle of the stack at 5000 K, held it at 3200 K for 4.5 ps, cooled it to 1400 K in 9 ps and then to 100 K, and relaxed it. r²SCAN at 500 eV (PAW, Γ point, dipole correction) then relaxed it for up to 12 steps, towards 0.12 eV/Å. Atoms tagged 0 stayed where the potentials put them, and those tagged 2 moved as one body. The undoped stacks' and crystalline oxides' values were calculated beforehand in the DFT code, with the same PAW files. A threshold shift is the vacuum step of a blank, which is the same stack with a layer of HfO₂, less this stack's. The blank's layer has as many cations as this one. What HSE06 adds to the blank is taken from a blank with eight. No cell was tested for whether bonds still join the silica to the hafnia.", "check_against_measurements": "At this dose the method failed its check. With La, Al and Y, mean shifts from the blank were 0.165 V off, where predicting no shift gives 0.166, though the three came out in the measured order. From the stack with no layer, which wasn't the check's zero, they were 0.05 V off. The measured values were interpolated or scaled from other doses, and the other elements and quantities are unchecked at this one. No measured shift was compared for Bi. Measured with Sc alone, in other stacks: −0.05 V for a whole film of its oxide, with fixed charge taken out (Adachi et al., ECS Transactions 11(4), 157, 2007).", "limits": "There is no silicon channel, gate metal or fixed charge, and the layer was put at the interface by hand. The potentials have no explicit long-range electrostatics. PET-MAD's energies favour large dipoles more than r²SCAN's do, so it probably exaggerates differences between layers. The slab's free faces can set its gap. The melt's height is fixed by an assumed volume for each oxide, which the added thickness mostly repeats.", "note": "This is one small glass. Its step scatters from glass to glass by 0.6 to 1.2 V, depending on the layer, so only the mean of many is a prediction. A state's shares are as the DFT code divides it among the atoms, and another division would give other shares.", "zero_of_the_shifts": "The blank only adds HfO₂ to HfO₂, which should shift nothing, yet its vacuum step lies 0.21 ± 0.05 V from that of the stack with no layer, for an unknown cause. So the zero of these shifts is unsure by about that much, and those from the blank were mostly more negative than the measured ones.", "threshold_shift_of_all_cells_V": {"mean": -0.332, "standard_error": 0.062, "cells": 126, "mean_from_the_stack_with_no_layer": -0.119}, "r2SCAN": {"vacuum_step_hafnia_less_silica_eV": -0.971, "slab_gap_eV": 3.908, "highest_filled_state_shares": {"O": 0.94, "Si": 0.0, "Hf": 0.05, "Sc": 0.01, "Bi": 0.0}, "lowest_empty_state_shares": {"O": 0.45, "Si": 0.01, "Hf": 0.1, "Sc": 0.01, "Bi": 0.43}, "threshold_shift_V": -0.202, "largest_force_left_eV_per_angstrom": 0.073, "dopants": {"Bi": {"effective_coordination_number": 3.5, "oxygen_bond_angstrom": 2.187, "share_of_its_oxygens_on_Si": 0.14, "share_of_its_oxygens_on_Hf": 0.86}, "Sc": {"effective_coordination_number": 4.01, "oxygen_bond_angstrom": 2.026, "share_of_its_oxygens_on_Si": 0.2, "share_of_its_oxygens_on_Hf": 0.8}}, "Si_O_Si_bridges": 45, "oxygens_on_one_Si": 6, "O_O_bonds": 0}, "structure_from_the_learned_potentials": {"cell_angstrom": [10.5, 10.5, 28.0], "elements": "O Si O Si O O O Si O O Si Si O O Si Si O Si O Si O O O O O O Si O O Si Si O Si O O O O O O O O O Si O Si Si Si Si O O O O O O O O Si Si O O O O Si Si O O Si O O O O Si O O Hf O Hf O O O O O O O Hf Hf O Hf O O O O O O O O O O O Hf O Hf O O O Hf Hf O Hf O Hf O O O O Hf O O O O O Hf Hf Hf O Hf O Hf O O O O O Hf Hf O Hf Hf Hf O Hf O Hf O Sc O Sc Bi O O O Bi O O", "tags": "1001101011100111000101100011100111001000000110010111100010001011001111101211211111111112221221112222222121112221222121212221111122212112222111221111111111", "positions_angstrom": [[4.268, 9.748, 15.868], [8.084, 5.656, 6.626], [2.458, 1.23, 7.822], [0.202, 1.507, 12.203], [4.174, 6.059, 9.925], [4.621, 7.228, 5.531], [2.433, 3.162, 9.865], [8.967, 0.831, 7.21], [9.136, 0.366, 16.363], [4.309, 7.072, 12.264], [2.759, 3.246, 11.437], [7.81, 8.662, 6.827], [7.625, 8.585, 8.46], [8.586, 6.801, 10.738], [3.284, 6.296, 11.244], [6.948, 9.375, 9.662], [8.011, 5.58, 8.254], [2.859, 3.557, 5.793], [8.404, 7.239, 6.299], [8.521, 6.592, 12.358], [5.014, 1.647, 7.268], [9.664, 7.24, 13.273], [9.438, 2.489, 11.879], [6.356, 9.006, 6.195], [0.539, 3.223, 7.99], [4.599, 8.04, 7.994], [3.863, 0.744, 15.4], [9.083, 4.349, 10.174], [6.98, 7.066, 12.763], [5.016, 5.669, 5.945], [3.93, 6.607, 8.42], [8.478, 9.826, 10.313], [1.254, 7.38, 9.271], [4.806, 4.51, 15.173], [9.648, 1.973, 6.261], [4.716, 5.544, 7.523], [0.305, 0.349, 11.018], [10.43, 6.488, 8.978], [6.643, 5.344, 5.861], [5.637, 10.237, 8.784], [2.336, 6.854, 8.178], [2.965, 3.714, 7.404], [6.07, 1.26, 8.415], [6.945, 3.376, 11.682], [5.723, 7.959, 12.218], [10.417, 3.417, 6.472], [4.815, 8.59, 6.465], [5.965, 0.243, 13.416], [9.85, 0.458, 8.504], [4.938, 1.18, 14.247], [6.107, 8.509, 10.739], [1.596, 2.4, 12.151], [1.928, 7.065, 10.769], [3.967, 4.629, 5.198], [7.546, 1.38, 7.768], [0.984, 8.976, 9.07], [5.782, 2.334, 11.259], [3.644, 0.997, 6.68], [3.87, 9.921, 6.25], [9.304, 4.615, 6.241], [4.288, 2.794, 11.705], [1.226, 3.705, 5.489], [9.03, 5.826, 9.496], [8.525, 3.763, 11.58], [8.76, 9.914, 6.422], [3.258, 1.998, 5.433], [10.123, 10.044, 9.779], [5.469, 9.207, 13.196], [5.893, 2.253, 9.659], [8.631, 4.976, 12.668], [10.371, 0.945, 13.658], [2.073, 2.758, 8.356], [10.276, 8.078, 17.412], [3.206, 9.055, 20.98], [10.424, 7.423, 15.167], [8.289, 7.833, 19.072], [1.453, 7.941, 21.266], [1.536, 7.69, 19.177], [1.472, 2.374, 19.169], [3.884, 1.787, 16.712], [10.467, 2.639, 16.777], [8.462, 5.305, 18.943], [1.529, 6.149, 15.232], [9.673, 5.686, 16.258], [3.115, 1.315, 18.61], [3.06, 6.02, 18.628], [8.718, 0.061, 18.784], [10.204, 0.028, 22.369], [8.453, 4.125, 22.795], [4.952, 4.125, 22.802], [2.829, 4.866, 12.003], [8.455, 1.319, 22.744], [1.456, 9.379, 22.792], [5.014, 7.618, 19.188], [6.747, 4.833, 17.065], [2.996, 4.452, 17.183], [10.203, 9.055, 20.979], [8.452, 9.377, 22.795], [4.953, 6.568, 22.745], [3.205, 5.275, 22.371], [10.201, 1.278, 20.784], [3.206, 0.024, 22.371], [1.45, 6.569, 22.738], [8.461, 2.538, 19.118], [1.45, 1.321, 22.741], [10.15, 1.524, 18.491], [9.986, 6.448, 18.704], [1.21, 0.311, 17.661], [6.704, 0.026, 22.371], [3.206, 3.805, 20.98], [8.452, 2.69, 21.269], [3.45, 9.871, 18.421], [6.7, 3.806, 20.981], [3.205, 1.278, 20.789], [4.954, 9.376, 22.798], [0.96, 4.383, 16.45], [6.698, 6.529, 20.789], [6.456, 10.002, 17.785], [6.701, 9.057, 20.979], [8.505, 8.066, 15.593], [10.203, 6.527, 20.784], [8.452, 7.94, 21.268], [6.702, 5.274, 22.373], [1.727, 8.85, 17.504], [4.888, 5.043, 18.701], [8.292, 9.066, 17.408], [1.069, 9.04, 15.521], [4.905, 8.725, 17.462], [1.456, 4.127, 22.794], [3.205, 6.528, 20.787], [4.957, 1.319, 22.747], [4.967, 2.212, 19.052], [8.455, 6.566, 22.739], [4.992, 3.736, 16.978], [6.66, 6.137, 18.727], [10.205, 3.803, 20.979], [4.954, 7.938, 21.27], [1.455, 2.689, 21.267], [10.204, 5.275, 22.368], [6.545, 7.444, 17.045], [6.923, 1.293, 18.665], [6.078, 0.885, 11.908], [4.953, 2.688, 21.271], [6.702, 1.28, 20.787], [0.657, 0.608, 15.441], [1.845, 3.617, 14.848], [3.03, 4.988, 14.429], [7.46, 6.082, 15.512], [6.625, 2.163, 16.846], [3.243, 7.428, 17.182], [7.357, 0.267, 14.197], [8.134, 1.866, 15.284], [2.418, 0.827, 14.787], [1.081, 5.28, 18.371]]}, "structure_after_r2SCAN": {"cell_angstrom": [10.5, 10.5, 28.0], "elements": "O Si O Si O O O Si O O Si Si O O Si Si O Si O Si O O O O O O Si O O Si Si O Si O O O O O O O O O Si O Si Si Si Si O O O O O O O O Si Si O O O O Si Si O O Si O O O O Si O O Hf O Hf O O O O O O O Hf Hf O Hf O O O O O O O O O O O Hf O Hf O O O Hf Hf O Hf O Hf O O O O Hf O O O O O Hf Hf Hf O Hf O Hf O O O O O Hf Hf O Hf Hf Hf O Hf O Hf O Sc O Sc Bi O O O Bi O O", "tags": "1001101011100111000101100011100111001000000110010111100010001011001111101211211111111112221221112222222121112221222121212221111122212112222111221111111111", "positions_angstrom": [[4.341, 9.6, 15.726], [8.084, 5.656, 6.626], [2.458, 1.23, 7.822], [0.202, 1.494, 12.178], [4.166, 6.045, 9.916], [4.621, 7.228, 5.531], [2.44, 3.147, 9.858], [8.967, 0.831, 7.21], [9.193, 0.184, 16.272], [4.304, 7.042, 12.24], [2.764, 3.224, 11.435], [7.81, 8.662, 6.827], [7.625, 8.585, 8.46], [8.54, 6.79, 10.69], [3.271, 6.26, 11.238], [6.944, 9.371, 9.66], [8.011, 5.58, 8.254], [2.859, 3.557, 5.793], [8.404, 7.239, 6.299], [8.502, 6.583, 12.301], [5.014, 1.647, 7.268], [9.681, 7.245, 13.142], [9.439, 2.479, 11.865], [6.356, 9.006, 6.195], [0.539, 3.223, 7.99], [4.599, 8.04, 7.994], [3.9, 0.585, 15.252], [9.095, 4.334, 10.154], [6.962, 7.02, 12.727], [5.016, 5.669, 5.945], [3.93, 6.607, 8.42], [8.474, 9.82, 10.309], [1.256, 7.379, 9.272], [5.042, 4.31, 15.028], [9.648, 1.973, 6.261], [4.716, 5.544, 7.523], [0.302, 0.331, 11.007], [10.43, 6.488, 8.978], [6.643, 5.344, 5.861], [5.637, 10.237, 8.784], [2.336, 6.854, 8.178], [2.965, 3.714, 7.404], [6.07, 1.26, 8.415], [6.949, 3.363, 11.67], [5.712, 7.917, 12.171], [10.417, 3.417, 6.472], [4.815, 8.59, 6.465], [6.025, 0.186, 13.322], [9.85, 0.458, 8.504], [5.018, 1.112, 14.186], [6.101, 8.464, 10.694], [1.597, 2.363, 12.117], [1.921, 7.046, 10.764], [3.967, 4.629, 5.198], [7.546, 1.38, 7.768], [0.984, 8.976, 9.07], [5.785, 2.323, 11.234], [3.644, 0.997, 6.68], [3.87, 9.921, 6.25], [9.304, 4.615, 6.241], [4.29, 2.751, 11.695], [1.226, 3.705, 5.489], [9.036, 5.814, 9.483], [8.528, 3.749, 11.556], [8.76, 9.914, 6.422], [3.258, 1.998, 5.433], [10.117, 10.032, 9.772], [5.467, 9.178, 13.124], [5.884, 2.277, 9.634], [8.637, 4.971, 12.634], [10.349, 0.931, 13.63], [2.073, 2.758, 8.356], [10.302, 7.858, 17.259], [3.219, 8.778, 20.803], [10.417, 7.267, 15.043], [8.292, 7.541, 18.873], [1.466, 7.664, 21.088], [1.579, 7.439, 18.988], [1.49, 2.131, 18.991], [3.852, 1.619, 16.568], [10.5, 2.409, 16.592], [8.504, 5.041, 18.84], [1.475, 5.993, 15.117], [9.668, 5.471, 16.163], [3.13, 1.047, 18.461], [3.124, 5.839, 18.428], [8.756, -0.207, 18.657], [10.217, -0.249, 22.191], [8.466, 3.848, 22.617], [4.964, 3.848, 22.625], [2.834, 4.83, 11.968], [8.468, 1.042, 22.566], [1.469, 9.102, 22.615], [4.974, 7.33, 18.991], [6.869, 4.507, 16.966], [3.087, 4.421, 16.796], [10.216, 8.778, 20.802], [8.465, 9.1, 22.617], [4.966, 6.291, 22.568], [3.218, 4.998, 22.193], [10.214, 1.001, 20.606], [3.219, -0.253, 22.194], [1.464, 6.292, 22.56], [8.47, 2.271, 18.928], [1.462, 1.044, 22.564], [10.162, 1.278, 18.321], [10.016, 6.171, 18.517], [1.258, 0.086, 17.505], [6.717, -0.251, 22.193], [3.219, 3.528, 20.802], [8.465, 2.413, 21.091], [3.484, 9.617, 18.247], [6.713, 3.529, 20.804], [3.218, 1.001, 20.611], [4.967, 9.099, 22.62], [0.938, 4.198, 16.265], [6.711, 6.252, 20.611], [6.496, 9.709, 17.655], [6.714, 8.78, 20.801], [8.47, 7.819, 15.479], [10.216, 6.25, 20.607], [8.465, 7.664, 21.091], [6.715, 4.997, 22.195], [1.756, 8.624, 17.334], [4.899, 4.765, 18.515], [8.34, 8.831, 17.27], [1.066, 8.871, 15.376], [4.933, 8.477, 17.264], [1.469, 3.85, 22.617], [3.218, 6.251, 20.61], [4.97, 1.042, 22.57], [4.991, 1.94, 18.89], [8.468, 6.289, 22.561], [5.078, 3.487, 16.819], [6.694, 5.852, 18.569], [10.218, 3.526, 20.802], [4.966, 7.661, 21.092], [1.468, 2.412, 21.09], [10.218, 4.998, 22.19], [6.473, 7.106, 16.857], [6.936, 1.016, 18.505], [6.11, 0.854, 11.825], [4.966, 2.411, 21.094], [6.715, 1.003, 20.61], [0.729, 0.445, 15.328], [1.893, 3.468, 14.705], [3.155, 4.857, 14.604], [7.44, 5.78, 15.369], [6.626, 1.884, 16.694], [3.263, 7.231, 16.945], [7.442, 0.156, 14.049], [8.232, 1.712, 15.181], [2.475, 0.612, 14.586], [1.155, 5.024, 18.193]]}, "run_times": ["melt and quench of 2 cells with the learned potential PET-MAD, 64 runs (154 atoms): 2,175 to 4,203 s each on 4 vCPUs (AMD EPYC, Intel Xeon).", "r²SCAN relaxation, 128 runs (154 atoms): 75 to 1,168 s each on 16 vCPUs (AMD EPYC, Intel Xeon).", "HSE06 single point, 4 runs (154 atoms): 345 to 671 s each on 16 vCPUs (AMD EPYC, Intel Xeon)."]}